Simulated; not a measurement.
{"formula": "MgTe", "space_group": "F-43m", "property": "point defect", "of": {"defect": "O on Te's site"}, "method": {"name": "r²SCAN+rVV10 supercell at one k-point, searched from several starting structures in PBEsol, corrected for its size, and set against HSE06's band edges", "program": "VASP 6.6.1, with our DFT code for the band edges and the permittivity, and pydefect 0.10.1 for the correction", "known_error": "This sort of defect wasn't checked systematically, but donors' levels deeper than 0.1 eV were 0.4 eV from measured ones on average, and anion vacancies' 0.6 eV, and localised holes were up to 0.8 eV too deep; formation energies were 0.5 eV off for Schottky and Frenkel pairs, nearly all in halides, and a like calculation of neutral oxygen vacancies was 0.8 eV off."}, "notes": ["Charges from +2 to −4 were calculated, in a supercell of 54 atoms whose images lie 13.7 Å apart. There, at one mean-value k-point, away from Γ, VASP relaxed 21 defect structures with PBEsol, and then, with r²SCAN+rVV10, the best at each charge that the defect held. A relaxation stops, often at its first step in the second functional, once it is predicted to gain under 4 meV more in the first or 8 meV in the second, and that gain is counted. One that runs out of steps may have up to 50 meV left. The size correction (after Kumagai and Oba) uses a static permittivity of 7.2.", "O₂ is taken as no richer than at 1000 K and 1 bar, and all else is at 0 K.", "An electron that might trap itself beside it wasn't sought. Only the nearest neighbours are listed, so longer bonds may be left out. HSE06 often makes so wide a gap too narrow, by a few tenths of an eV or, in the widest, by over 2 eV, so levels may lie further from one edge or both than is given, and one just inside the true gap may be missed. The edges' error also passes into the formation energies of charged states, and of those with a shallow or localised carrier.", "The remaining notes are on the crystal's structure and ground state.", "The gap in r²SCAN+rVV10 is typically 20 to 30% too narrow, by our tests.", "With spin–orbit coupling a gap in r²SCAN+rVV10 is usually too narrow, so it needn't be nearer the real one than the gap without."], "caution": "Some of these results are doubtful; see the notes after them.", "values": {"host_band_gap_eV": 3.33, "stable_charges": [1, 0, -1], "transition_levels": [{"charges": "+1/0", "above_valence_band_eV": 0.19, "below_conduction_band_eV": 3.15}, {"charges": "0/-1", "above_valence_band_eV": 2.84, "below_conduction_band_eV": 0.49}], "formation_energy_with_fermi_level_at_valence_band_top_eV": {"+1": 2.19, "0": 2.37, "-1": 5.21, "-2": 8.64}, "formation_energy_with_fermi_level_in_mid_gap_eV": 2.37, "growth_for_these_energies": {"favours_the_defect": "most", "chemical_potentials_from_elements_at_0_K_eV": {"O": -4.08, "Te": -0.09}, "in_equilibrium_with": ["solid MgO from the Materials Project"]}, "unpaired_electrons": {"+1": 1, "0": 0, "-1": 1}, "capture_of_a_carrier": {"charge_before": -1, "captures": "hole", "zero_phonon_line_eV": 2.84, "relaxation_energy_eV": 0.2, "mean_phonon_energy_meV": 36, "huang_rhys_factor": 5.5, "classical_barrier_to_nonradiative_capture_eV": 8.75, "emission_peak_if_radiative_eV": 2.64, "emission_width_at_300_K_eV": 0.26}}, "structure": {"cell": {"a": 6.441}, "sites": [["Mg", "4a", 0, 0, 0], ["Te", "4c", 0.25, 0.25, 0.25]], "relaxed_in": "r²SCAN+rVV10", "starting_structure": "a calculated one from the Open Quantum Materials Database"}, "ground_state": {"method": "r²SCAN+rVV10", "program": "our DFT code", "energy_above_hull_meV_per_atom": 0, "magnetic_order": "none"}, "notes_on_the_results": {"notes": ["Aligned by the mean electrostatic potential, HSE06's valence-band top lies 0.27 eV below r²SCAN+rVV10's, and its conduction-band bottom 0.02 eV below r²SCAN+rVV10's, whose gap is 3.08 eV with the supercell's settings. These values leave out spin–orbit coupling, which narrows the ground state's gap by 0.26 eV. Unless it is said below, a deep level stays put while those edges move, so its depth changes by that edge's shift.", "At the level (+1/0) the hole is localised on a pair of Te that were 4.33 Å apart, though it is at the point of spreading. Its energy is taken from the orbital that it empties, in the distorted cell with that orbital filled, since r²SCAN would spread it out, and moves with the valence-band top from r²SCAN to HSE06.", "At a charge of 0, it has 4 Mg at 2.14 Å, where Te had 4 Mg at 2.79 Å. At a charge of −1, with one unpaired electron and 55% of the atoms' spin on four Mg and two Te, it has 4 Mg at 2.08 Å, where Te had 4 Mg at 2.79 Å, and 4 Mg atoms have moved 0.7 Å towards the defect's site. At a charge of +1 the defect has the localised hole. It is shared by two Te, which close from 4.33 to 4.03 Å and hold 45% and 27% of its orbital.", "At a charge of −1 the defect can capture a hole from the valence-band top, which frees 2.84 eV. The atoms then move, by 1.1 amu^½ Å in mass-weighted distance, and give 0.20 eV to phonons, so the emission peaks at 2.64 eV. Of that relaxation, 0.09 eV is the correction for the cell's size, mostly for the ions' polarisation beyond it. The motion and its forces are only those within the cell. By the forces that set off that motion, the phonons' mean energy is 36 meV, and so the Huang–Rhys factor is 5.5. That makes the band 0.20 eV wide at half its height in the cold, and 0.26 eV at 300 K. The two states' parabolas cross 8.7 eV up, which is the classical barrier to capture without light. Any error in HSE06's gap passes into these energies. Stiff modes rule the phonons' mean energy, so the Huang–Rhys factor is a lower bound. In our tests in GaN, this method's emission peaks were 0.15 to 0.9 eV too low.", "With the Fermi level at the valence-band top, the formation energy is 3.50 eV at a charge of +2, 13.06 eV at −3 and 17.47 eV at −4. By these runs those charges are never stable, and in a larger cell the defect may not keep them."]}, "run_times": {"this_property": ["Our DFT code, r²SCAN single point, 2 runs (2 atoms): 3 s (5×5×5 k-mesh) and 4 s (8×8×8 k-mesh) on 4 vCPUs (Intel Xeon).", "Our DFT code, r²SCAN single point with band energies, 3 runs (2 atoms): from 3 s (5×5×5 k-mesh, bands at 11 k-points) to 6 s (7×7×7 k-mesh, bands at 4 k-points) on 4 vCPUs, summing to 13 s.", "Our DFT code, HSE06 single point (2 atoms, 4×4×4 k-mesh): 6 s on 16 vCPUs (AMD EPYC).", "Our DFT code, r²SCAN DFPT Γ-point phonons, permittivity and Born charges with their ground state (2 atoms, 5×5×5 k-mesh, further k-points of its own for the field's response): 11 s on 4 vCPUs (AMD EPYC).", "pydefect, finite-size charge corrections, 29 runs: 2 to 4 s each on 4 vCPUs, summing to 75 s.", "Its runs, timed or not, include those on the perfect crystal, and any on an element, but not those behind its hull of competing phases."]}}